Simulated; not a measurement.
{"formula": "CsICl2", "space_group": "R-3m", "property": "Seebeck coefficient against doping and temperature", "of": {"carriers": "electrons"}, "method": {"name": "Boltzmann equation at a constant relaxation time, on r²SCAN's bands with spin–orbit coupling and without rVV10", "program": "The DFT code and BoltzTraP2 26.3.1", "known_error": "In our only tests with gaps over 1 eV in r²SCAN, on three oxides and TiCoSb, whose gaps reach 2.2 eV, it fell short of all 14 measured coefficients, typically by a third."}, "notes": ["BoltzTraP2 interpolated the bands from 282 k-points that symmetry leaves distinct, and misses further points near the edges by about 1 meV.", "Each mass is that of one parabolic band with as many electrons and the same conductivity or Seebeck coefficient.", "While one sign of carrier conducts, the coefficient depends on how the relaxation time changes with energy, and not on its length. The second set of values has scattering in proportion to the density of states, which in doped crystals missed measurements by more, nearly always falling short, and sometimes had the wrong sign.", "Doping only moves the Fermi level in the static crystal's bands, which is crude at 10²¹ per cm³. Phonon drag and polarons are left out, and whether the crystal can be so doped or so heated isn't calculated.", "The remaining notes are on the crystal's structure and ground state.", "The gap of a halide in r²SCAN+rVV10 is typically 25 to 35% too narrow, by our tests."], "caution": "Some of these results are doubtful; see the notes after them.", "structure": {"cell": {"a": 6.219, "c": 12.279}, "sites": [["Cs", "3a", 0, 0, 0], ["I", "3b", 0, 0, 0.5], ["Cl", "6c", 0, 0, 0.2919]], "relaxed_in": "r²SCAN+rVV10", "starting_structure": "a measured one from the Crystallography Open Database"}, "values": {"net_doping_per_cm3": [1e+18, 1e+19, 1e+20, 1e+21], "seebeck_coefficient_microvolt_per_K": {"300 K": [-656, -459, -270, -132], "600 K": [-771, -573, -376, -188], "900 K": [-803, -605, -406, -208]}, "seebeck_coefficient_with_scattering_by_density_of_states_microvolt_per_K": {"300 K": [-560, -363, -175, -34], "600 K": [-680, -482, -286, -112], "900 K": [-745, -546, -349, -162]}, "seebeck_coefficient_by_axis_microvolt_per_K": {"a": {"300 K": [-615, -417, -226, -72], "600 K": [-716, -518, -321, -136], "900 K": [-763, -564, -366, -172]}, "c": {"300 K": [-664, -467, -279, -140], "600 K": [-778, -580, -383, -194], "900 K": [-807, -609, -410, -212]}}, "conductivity_over_relaxation_time_1e18_per_ohm_m_s": {"300 K": [0.022, 0.22, 2.1, 17], "600 K": [0.015, 0.15, 1.5, 13], "900 K": [0.011, 0.11, 1.1, 10]}, "conductivity_over_relaxation_time_by_axis_1e18_per_ohm_m_s": {"a": {"300 K": [0.0057, 0.056, 0.52, 2.9], "600 K": [0.0025, 0.025, 0.24, 1.8], "900 K": [0.0015, 0.015, 0.15, 1.2]}, "c": {"300 K": [0.054, 0.54, 5.3, 46], "600 K": [0.04, 0.4, 3.9, 36], "900 K": [0.03, 0.3, 3.0, 28]}}, "fermi_level_above_the_conduction_band_bottom_eV": {"300 K": [-0.13, -0.07, 0.0, 0.08], "600 K": [-0.33, -0.21, -0.09, 0.04], "900 K": [-0.56, -0.39, -0.21, -0.02]}, "conductivity_mass_in_electron_masses": {"300 K": [1.3, 1.3, 1.3, 1.6], "600 K": [1.9, 1.9, 1.9, 2.1], "900 K": [2.6, 2.6, 2.6, 2.8]}, "seebeck_mass_in_electron_masses": {"300 K": [3.5, 3.5, 3.7, 5.1], "600 K": [4.3, 4.3, 4.3, 4.3], "900 K": [3.7, 3.7, 3.7, 3.4]}, "highest_power_factor_over_relaxation_time_1e10_W_per_m_K2_s": {"300 K": 31, "600 K": 47, "900 K": 44}, "doping_at_that_power_factor_per_cm3": {"300 K": 1e+21, "600 K": 1e+21, "900 K": 1e+21}, "seebeck_coefficient_at_that_power_factor_microvolt_per_K": {"300 K": -132, "600 K": -188, "900 K": -208}, "gap_of_these_bands_eV": 2.39}, "ground_state": {"method": "r²SCAN+rVV10", "program": "dft", "energy_above_hull_meV_per_atom": 0, "magnetic_order": "none"}, "notes_on_the_results": {"notes": ["The bands have a gap of 2.39 eV, against a gap of 2.48 eV without spin–orbit coupling.", "Within 0.3 eV of their bottom, the conduction bands have minima at a point near k = (0.01, 0, 0.64) (2 valleys). Here k is in the reciprocal axes of the conventional cell. Valleys with a barrier of under 15 meV between them count as one.", "The values without an axis are for grains of all orientations side by side. It can conduct under 5% as well in the plane of a and b as it does at best, so the coefficient there is of little use.", "The highest power factor is sought among the dopings of 10¹⁷ to 10²¹ per cm³ that give the coefficient the carriers' own sign, and leave the Fermi level within 0.5 eV of the gap. At 300, 600 and 900 K it is still rising at one of those limits."]}, "run_times": {"this_property": ["r²SCAN single point, 2 runs (4 atoms): 6 s (80 k-points) and 8 s (7×7×7 k-mesh) on 4 vCPUs (AMD EPYC).", "r²SCAN single point with band energies, 3 runs (4 atoms, 80 k-points): from 5 s (bands at 12 k-points) to 8 s (bands at 71 k-points) on 4 vCPUs (AMD EPYC), summing to 19 s.", "r²SCAN+SOC single point with band energies, 2 runs (4 atoms, 80 k-points): 16 s (bands at 56 k-points) and 20 s (bands at 44 k-points) on 4 vCPUs.", "r²SCAN+SOC single point with band energies (4 atoms, 80 k-points, bands at 222 k-points): 13 s on 16 vCPUs (AMD EPYC).", "BoltzTraP2, band interpolation and Boltzmann transport (4 atoms, 3 bands, 282 irreducible k-points): 6 s on 4 vCPUs (AMD EPYC).", "BoltzTraP2, band interpolation and search for valleys (4 atoms, 3 bands, 282 irreducible k-points): 4 s on 4 vCPUs (AMD EPYC).", "Together these used 8.7 vCPU-minutes."]}}